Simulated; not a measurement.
{"formula": "CaCu2Zn2", "space_group": "I4/mmm", "property": "relaxed structure and formation energy", "method": {"name": "r²SCAN", "program": "dft", "known_error": "On alloys and other crystals with few anions or none in our tests, it missed measured formation enthalpies by 0.05 eV per atom and volumes by 1.5% on average. Its competing phases and elements may have used any of our builds. Put on one zero, their energies agreed within 0.13 meV per atom in nine of ten, but about one magnetic run in fifty ended in another state."}, "notes": ["A learned potential took the relaxation's first steps, and DFT finished it. No distortion of lower symmetry was looked for, except any that an order of spins or orbitals brings, so the crystal may be unstable against one.", "The hull is built from a list of measured and predicted phases of these elements, in the same method. Most of those were relaxed by a learned potential and then loosely by DFT, which in a few left the potential's cell as it was.", "In our tests the cohesive energies of 22 transition metals missed by 0.4 eV per atom on average, and a compound carries its elements' errors in proportion.", "The states at the Fermi level are averaged over about 0.1 eV.", "A label such as Cu1 counts that element's sites, in the structure's order.", "The formation energy is relative to fcc Ca, fcc Cu and hcp Zn.", "Our list of phases has no other structure of this formula, so none was compared."], "values": {"formation_energy_eV_per_atom": -0.161, "energy_above_hull_meV_per_atom": 63, "cohesive_energy_eV_per_atom": 2.72, "band_gap_eV": 0.0, "states_at_fermi_level_per_eV_per_atom": 0.44, "unenhanced_sommerfeld_coefficient_mJ_per_K2_per_mol_of_atoms": 1.04, "density_g_per_cm3": 5.69, "volume_Å3_per_atom": 17.39, "magnetic_order": "none", "dimensions_of_bonding": 3, "is_polar": false, "nearest_neighbours_Å": {"Cu–Zn": 2.4, "Ca–Cu": 3.17}, "neighbours": {"Ca": "8 Cu (4 at 3.17 and 4 at 3.23 Å) and 8 Zn (4 at 3.19 and 4 at 3.29 Å)", "Cu1": "4 Zn at 2.43 Å, 4 Cu at 2.98 Å and 4 Ca at 3.17 Å [distorted cuboctahedron]", "Cu2": "5 Zn (1 at 2.40 and 4 at 2.46 Å), 1 Cu at 2.56 Å and 4 Ca at 3.23 Å", "Zn1": "4 Cu at 2.46 Å, 4 Zn at 2.98 Å and 4 Ca at 3.29 Å", "Zn2": "5 Cu (1 at 2.40 and 4 at 2.43 Å) and 4 Ca at 3.19 Å"}, "lowest_mixture_of_other_formulas": [{"formula": "Ca2Cu5Zn5", "space_group": "Pmmm", "share_of_atoms": 0.4, "formation_energy_eV_per_atom": -0.22, "structure_is_from": "Alexandria"}, {"formula": "Ca2Cu7Zn3", "space_group": "P2/m", "share_of_atoms": 0.4, "formation_energy_eV_per_atom": -0.181, "structure_is_by_analogy": true}, {"formula": "CaZn2", "space_group": "Imma", "share_of_atoms": 0.2, "formation_energy_eV_per_atom": -0.318, "structure_is_from": "the Materials Project"}], "energy_above_that_mixture_meV_per_atom": 63}, "structure": {"cell": {"a": 4.212, "c": 19.607}, "sites": [["Ca", "4e", 0, 0, 0.1289], ["Cu", "4d", 0, 0.5, 0.25], ["Cu", "4e", 0, 0, 0.4347], ["Zn", "4c", 0, 0.5, 0], ["Zn", "4e", 0, 0, 0.3122]], "relaxed_in": "r²SCAN", "before_relaxation": {"source": "a calculated one from the Alexandria database", "space_group": "I4/mmm", "cell": {"a": 4.243, "c": 20.095}, "sites": [["Ca", "4e", 0, 0, 0.1286], ["Cu", "4d", 0, 0.5, 0.25], ["Cu", "4e", 0, 0, 0.4341], ["Zn", "4c", 0, 0.5, 0], ["Zn", "4e", 0, 0, 0.3135]]}}, "notes_on_the_results": {"notes": ["No lower state came from starting with parallel spins."]}, "run_times": {"relaxation_and_ground_state": ["The learned potential PET-MAD, first guess at the structure, which DFT may not use (10 atoms): 14 s on 4 vCPUs (AMD EPYC).", "r²SCAN single point, 5 runs (10 atoms): from 11 s (243 k-points, light settings) to 30 s (576 k-points) on 4 vCPUs (Intel Xeon), summing to 1.7 min.", "r²SCAN relaxation, 2 runs (10 atoms): 15 s (243 k-points, 9 steps) and 18 s (576 k-points, 7 steps) on 16 vCPUs (Intel Xeon).", "r²SCAN single point with band energies (10 atoms, 256 k-points, bands at 157 k-points): 15 s on 16 vCPUs (Intel Xeon).", "Together these used 20 vCPU-minutes."]}}